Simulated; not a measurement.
{"formula": "Bi12GeO20", "space_group": "I23", "property": "the elastic constants, and the bulk, shear and Young's moduli", "method": {"name": "small strains, starting from the crystal as relaxed in optB86b-vdW", "program": "VASP 6.6.1", "run_in": "optB86b-vdW", "as_run": ["VASP strained the relaxed crystal, in optB86b-vdW."], "in_general": "The cell is strained slightly along each independent direction, its atoms are relaxed, and the elastic constants are read from the stresses, in the ground state's own method and magnetic order. The moduli are Hill's means for a dense polycrystal at 0 K. They say how a perfect crystal gives at first, and nothing of when it yields or breaks. Our DFT code, VASP or ABINIT gives the forces and stresses, and our own scripts fit the constants to them. Outside our DFT code they also relax the atoms, and they correct VASP's stress for its cutoff."}, "notes": ["VASP strained the relaxed crystal, in optB86b-vdW."], "structure": {"cell": {"a": 10.17}, "sites": [["Bi", "24f", 0.0147, 0.1757, 0.6807], ["Ge", "2a", 0, 0, 0], ["O", "8c", 0.1014, 0.1014, 0.1014], ["O", "8c", 0.304, 0.304, 0.304], ["O", "24f", 0.0118, 0.3673, 0.2451]], "relaxed_in": "optB86b-vdW", "starting_structure": "a measured one from the Crystallography Open Database"}, "values": {"bulk_modulus_in_GPa": 61, "shear_modulus_in_GPa": 34, "Young's_modulus_in_GPa": 86}, "notes_on_the_results": {"notes": ["Elastic constants in GPa (atoms relaxed under strains of about 1%): C₁₁ = 126, C₁₂ = 29.2, C₄₄ = 26.8.", "A polycrystal, by Hill's mean: bulk modulus 61.4 GPa, shear modulus 34.0 GPa, Young's modulus 86.1 GPa, Poisson's ratio 0.27."]}, "run_times": {"this_calculation": ["The learned potential PET-OMat, finite-difference Hessian to precondition DFT's relaxation, 3 runs (33 atoms): 12 to 19 s each on 4 vCPUs (AMD EPYC), summing to 50 s.", "VASP, optB86b-vdW relaxation in a fixed cell for the elastic constants, 3 runs (33 atoms, 32 k-points): from 4.8 min (2 steps) to 23 min (6 steps) on 32 vCPUs (AMD EPYC), summing to 45 min.", "Together these used 24 vCPU-hours."]}}